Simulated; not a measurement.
{"formula": "MoNiPt6", "space_group": "P4/mmm", "property": "magnetic moments under pressure", "method": {"name": "r²SCAN, from cells of slightly less and more volume with the shape and atoms relaxed, at 0 K", "program": "dft", "known_error": "In our tests of r²SCAN on three strongly magnetic metals, the net moment's fall with pressure was within 12% of the measured one in two of them, but three times too small in YFe₂, and in 29 crystals whose d ln m/d ln V was 1 or more, another meta-GGA found no magnetic order in half, and typically differed by a factor of two in the rest."}, "notes": ["The values leave out spin–orbit coupling.", "The remaining notes are on the crystal's structure and ground state.", "r²SCAN can give a metal moments that are too large, or that the real one lacks, and can choose the wrong order."], "values": {"log_moment_slope_with_log_volume": 3.08, "hydrostatic_bulk_modulus_GPa": 258}, "structure": {"cell": {"a": 3.902, "c": 7.769}, "sites": [["Mo", "1a", 0, 0, 0], ["Ni", "1b", 0, 0, 0.5], ["Pt", "1c", 0.5, 0.5, 0], ["Pt", "1d", 0.5, 0.5, 0.5], ["Pt", "4i", 0, 0.5, 0.249]], "relaxed_in": "r²SCAN", "starting_structure": "a calculated one from the Alexandria database"}, "ground_state": {"method": "r²SCAN", "program": "dft", "energy_above_hull_meV_per_atom": 13, "magnetic_order": "ferrimagnetic"}, "notes_on_the_results": {"notes": ["With 2% less and more volume (steps of 0.02 in ln V), and the shape and atoms relaxed, in the same magnetic order, the pressure changes by +5.46 and −4.88 GPa, which is a bulk modulus of 258 GPa. Each 1% of volume changes a by 0.32% and c by 0.36%.", "The integral of the spin density's size, which is 0.21 μB per atom, changes by −6.03% when squeezed and by +6.29% when stretched, so d ln m/d ln V is 3.08. The net moment changes by −0.044 and +0.039 μB per formula unit."]}, "run_times": {"this_property": ["r²SCAN relaxation in a fixed cell, 6 runs (16 atoms, 400 k-points, spin-polarised): from 73 s to 3.0 min (both of those: 3 steps) on 16 vCPUs (Intel Xeon), summing to 11 min."]}}